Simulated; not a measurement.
{"title": "Diffusion of Rh through Ti, as an interstitial", "series": ["Guests in Ti, between the sites", "Rh in elemental metals, between the sites"], "method": "Plane-wave PAW DFT in our DFT code, in a neutral periodic cell of the ideal crystal, of fixed size, at 0 K, with no zero-point energy or spin–orbit coupling. The learned potential PET-OMat-S 1.0 proposed starting structures, and gives none of the values. r²SCAN relaxed them with quicker settings: a 2×2×2 k-mesh, a smearing of 0.2 eV, coarser grids, larger cores for a host's late metals, and plane waves that fade out around 390 eV. r²SCAN's energies are single points at those structures, on a 6×6×5 mesh (interpolated from a coarser one) with that cutoff at 450 eV and a search for lower electronic and magnetic states, and are extrapolated from a smearing of 0.1 eV to none. PBEsol, RPBE and optB86b-vdW gave single points on the coarse mesh, with spin only where r²SCAN has moments and with those structures stretched to each one's own lattice, and take r²SCAN's correction for the mesh.", "search": "The potential found 9 forms and tried 50 paths between them. r²SCAN then made 18 relaxations, screened the saddles that could matter by single points, and made 16 climbing-image elastic bands, from bent starts. No saddle's vibrations were calculated. The search lets the guest push out a host atom that stays near, but adds no other defect to the ideal crystal. This is diffusion through the perfect lattice, while in a real film grain boundaries are often much faster.", "definitions": "The migration barrier is the highest saddle of the lowest path found on which the guest can travel without end, over the defect's lowest form. The highest saddle over the guest's own element is the solution energy plus the barrier. The guest comes from face-centred cubic Rh. A relaxation volume is by how much the defect would swell the crystal at a fixed shape (which the bulk modulus also assumes), and directions are on the conventional cell's three axes.", "known_errors": "Against measurements, the main method's activation energies, by the lower of both routes, were 24% off on average (0.28 eV, and at worst 56% too low, for Ni in Zr) for 5 fast diffusers in Ti and Zr. Differences between guests in one host were off by 0.26 eV, which is 26% of their mean size, and 6 of the 6 over 0.3 eV had the right sign. That misses our mark for the values. The barrier wasn't checked apart from the other terms. In tests, a final mesh 1.6 times as dense moved 9 barriers by 0.01 eV on average (0.4% of their size, and 0.03 eV at most), and 21 vacancies' formation energies by 0.03 eV on average (1.4% of their size, and 0.13 eV at most). Cells of twice the size moved 14 barriers by 0.09 eV on average (3.0% of their size, and 0.39 eV at most), and 12 vacancies' formation energies by 0.07 eV on average (2.3% of their size, and 0.29 eV at most). VASP in our DFT code's place moved 7 barriers by 0.01 eV on average (0.3% of their size, and 0.02 eV at most), and 4 vacancies' formation energies by 0.01 eV on average (0.3% of their size, and 0.02 eV at most). The search can miss a lower path or form. Of 53 routes that a test searched again, twice as hard and with other potentials, 4 ended with a saddle or a resting form over 0.1 eV lower, and 2 with one that much higher, by up to 23% of the barrier. ", "host": {"name": "Ti", "structure": "hexagonal close-packed", "space_group": "P6_3/mmc (194)", "r²SCAN lattice constants, Å": [2.936, 2.936, 4.639], "r²SCAN bulk modulus, GPa": 117, "supercell": "96 sites, at least 11.74 Å from their images"}, "values": {"migration barrier, eV": {"r²SCAN": 0.35, "PBEsol": 0.33, "RPBE": 0.23, "optB86b-vdW": 0.3}, "solution energy, eV": {"r²SCAN": 0.42, "PBEsol": 0.54, "RPBE": 0.66, "optB86b-vdW": 0.55}, "highest saddle over the guest's own element, eV": {"r²SCAN": 0.77, "PBEsol": 0.87, "RPBE": 0.89, "optB86b-vdW": 0.85}, "highest saddle over the guest on a host's site, eV": {"r²SCAN": 1.7, "PBEsol": 1.78, "RPBE": 1.77, "optB86b-vdW": 1.78}, "directions": "That barrier is for travel in all three dimensions.", "agreement": "r²SCAN, PBEsol, RPBE and optB86b-vdW put the migration barrier from 0.23 to 0.35 eV, a spread of 34% of r²SCAN's value."}, "rates": {"about": "Each is log₁₀ of a rate in s⁻¹, as ν exp(−E/kT) with that functional's energy. ν is 4.6 THz, the frequency in a sine-shaped well of the limiting hop's r²SCAN height, length and mass. That leaves out the entropy and the number of equivalent hops, which can add two or more decades, and an error of 0.1 eV is 0.75 decades at 400 °C. Where the barrier is under a few kT, this law doesn't hold.", "one interstitial's passages over the highest saddle": {"100 °C": {"r²SCAN": 7.9, "PBEsol": 8.2, "RPBE": 9.5, "optB86b-vdW": 8.6}, "400 °C": {"r²SCAN": 10.0, "PBEsol": 10.2, "RPBE": 10.9, "optB86b-vdW": 10.4}, "800 °C": {"r²SCAN": 11.0, "PBEsol": 11.1, "RPBE": 11.6, "optB86b-vdW": 11.2}}}, "the lowest form, in r²SCAN": {"form": "The guest lies off the sites, 0.92 Å from the nearest. Empty or shared site: Ti (0.9 Å from the guest). An atom of Ti (2.3 Å from the guest) lies off the sites, 2.12 Å from an atom of Ti.", "guest's nearest atoms' distances, Å": {"Ti": [2.31, 2.34, 2.47, 2.7, 2.7, 2.83, 2.9, 2.9]}, "guest's moment, μB": 0.0, "relaxation volume, Å³": 15.4, "atoms around the guest (x y z from it, Å)": "Ti -0.85 -2.15 0.00; Ti 0.89 2.16 0.00; Ti 2.41 -0.53 0.00; Ti -0.73 1.09 -2.36; Ti -0.73 1.09 2.36; Ti -2.12 1.88 0.00; Ti 0.81 -1.48 2.35; Ti 0.81 -1.48 -2.36; Ti 2.24 1.10 -2.30; Ti 2.24 1.10 2.30; Ti 1.15 -3.27 0.00"}, "the highest saddle, in r²SCAN": {"on a hop in which": "an atom of Ti moves 0.87 Å", "guest's nearest atoms' distances, Å": {"Ti": [2.26, 2.27, 2.58, 2.58, 2.58, 2.58]}, "guest's moment, μB": 0.0, "relaxation volume, Å³": 17.3, "atoms around the guest (x y z from it, Å)": "Ti -1.29 0.74 -1.71; Ti 1.31 -0.76 1.69; Ti -2.30 -0.42 1.08; Ti -0.78 2.21 1.08; Ti 0.78 -2.20 -1.11; Ti 2.29 0.43 -1.11; Ti -0.69 -2.87 1.20; Ti 2.14 2.03 1.20; Ti -2.15 -2.03 -1.22; Ti 0.69 2.88 -1.22; Ti -0.69 0.40 3.32; Ti 0.70 -0.40 -3.35"}, "path": {"about": "Energies here are r²SCAN's with the quicker settings, over form A, which is the lowest with the final ones. These hops can be repeated without end, and each round advances the guest by 2.32 Å along [0 0 1] on average.", "forms": {"A": {"energy, eV": 0.0, "form": "The guest lies off the sites, 0.92 Å from the nearest. Empty or shared site: Ti (0.9 Å from the guest). An atom of Ti (2.3 Å from the guest) lies off the sites, 2.12 Å from an atom of Ti."}, "B": {"energy, eV": 0.15, "form": "The guest lies off the sites, 1.04 Å from the nearest. Empty or shared site: Ti (1.0 Å from the guest). An atom of Ti (2.4 Å from the guest) lies off the sites, 2.25 Å from an atom of Ti."}, "C": {"energy, eV": 0.3, "form": "The guest lies off the sites, 1.42 Å from the nearest. Empty or shared sites: Ti (1.4 Å from the guest), Ti (1.4 Å from the guest). An atom of Ti lies off the sites, 2.26 Å from the guest. An atom of Ti lies off the sites, 2.27 Å from the guest."}}, "hops": [{"from": "A", "to": "B", "in which": "the guest moves 0.95 Å", "top, eV": 0.2}, {"from": "B", "to": "C", "in which": "an atom of Ti moves 0.87 Å", "top, eV": 0.3}, {"from": "C", "to": "B", "in which": "an atom of Ti moves 0.87 Å", "top, eV": 0.3}, {"from": "B", "to": "A", "in which": "the guest moves 0.95 Å", "top, eV": 0.2}]}, "run_times": ["r²SCAN relaxation of the perfect supercell, in our DFT code (96 atoms): 96 s on 16 vCPUs (AMD EPYC).", "r²SCAN single points at the full cutoff, on the fine mesh with a search for lower electronic states, and on the coarse mesh, in our DFT code (96 atoms): 703 s on 16 vCPUs (AMD EPYC).", "single points in PBEsol, RPBE, optB86b-vdW, in our DFT code (96 atoms): 159 s on 8 vCPUs (AMD EPYC).", "relaxations of a reference crystal or molecule in each functional, in our DFT code, 4 runs (1 to 2 atoms): 6 to 13 s each on 8 vCPUs (AMD EPYC).", "a search for forms and paths with the learned potential PET-OMat-S 1.0, which only proposes structures (97 atoms): 301 s on 8 vCPUs (AMD EPYC).", "a stretch of the search for the lowest path, which is many r²SCAN relaxations and elastic bands, in our DFT code (97 atoms): 442 s on one H100.", "r²SCAN single points at the full cutoff, on the fine mesh with a search for lower electronic states, and on the coarse mesh, in our DFT code, 5 runs (97 atoms): 39 to 71 s each on one H100.", "single points in PBEsol, RPBE, optB86b-vdW, in our DFT code (97 atoms): 76 s on one H100."]}